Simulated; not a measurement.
{"formula": "YOF", "space_group": "R-3m", "property": "a dopant's or impurity's charge states, levels and formation energy", "of": {"defect": "Si on F's site"}, "series": ["Guests on F's site in YOF (R-3m)", "Si on F's site in different crystals"], "results": {"r²SCAN": {"method": {"name": "r²SCAN supercell at one k-point, searched from several starting structures in PBEsol, corrected for its size, and set against HSE06's band edges, with the energies of the states that are stable or nearly so from a larger supercell of 132 atoms", "program": "VASP 6.6.1 for the supercells and the alignment of the band edges, and our DFT code for the host's permittivities, gap in HSE06 and competing phases, with our own scripts for the search, the relaxations and the size correction", "known_error": "As it's run here, against 16 measured levels of s and p elements on a site (12 in Si or Ge), this method was 0.09 eV off on average, or 7% of the gap (34% at worst), where guessing mid-gap is 31% off. That passed our mark. It gave no value for 2 more. The tests of the method as it's run here weren't blind: the calculation, and our rules for which values count, were refined after results on those cases had been seen, though nothing was fitted to them. Formation energies were checked only for 8 interstitial 3d metals in Si, and were 0.43 eV (16%) from measured ones on average, and mostly too low.", "formation_energies": "They are VASP's, all lowered by 0.16 eV, which is our DFT code's difference from it on single points at a charge of +3, each with its own elements. That is because VASP's PAW files here are lighter."}, "values": {"host_band_gap_in_HSE06_eV": 6.64, "stable_charges": null, "transition_levels": [{"charges": "+5/+3", "above_valence_band_eV": 3.3, "below_conduction_band_eV": 3.34}, {"charges": "+3/+1", "above_valence_band_eV": null, "below_conduction_band_eV": null}, {"charges": "+1/0", "above_valence_band_eV": null, "below_conduction_band_eV": null}, {"charges": "0/-1", "above_valence_band_eV": 4.89, "below_conduction_band_eV": 1.74}, {"charges": "-1/-2", "above_valence_band_eV": 5.21, "below_conduction_band_eV": 1.43}, {"charges": "-2/-3", "above_valence_band_eV": 5.54, "below_conduction_band_eV": 1.1}, {"charges": "-3/-4", "above_valence_band_eV": 6.58, "below_conduction_band_eV": 0.06}], "formation_energy_with_fermi_level_at_valence_band_top_eV": {"+5": -13.25, "+4": -9.21, "+3": -6.64, "+2": -1.9, "+1": null, "0": 6.46, "-1": 11.36, "-2": 16.57, "-3": 22.11, "-4": 28.69, "-5": 35.44}, "formation_energy_with_fermi_level_in_mid_gap_eV": 3.32, "growth_for_these_energies": {"favours_the_defect": "most", "chemical_potentials_from_elements_at_0_K_eV": {"Si": -0.03, "F": -5.55}, "in_equilibrium_with": ["solid YSiO (structure by analogy)"]}, "unpaired_electrons": {"+5": 0, "+3": 0, "+1": 0, "0": 1, "-1": 0, "-2": 1, "-3": 0, "-4": 1}}, "bader_charges": {"method": "Bader's partition of r²SCAN's density in our DFT code, on VASP's structures and spins, in units of e. They are usually much smaller than formal charges.", "by_the_cell's_charge": {"+5": {"guest": 3.25, "atom_that_it_replaces": -0.85, "nearest_neighbours": [{"element": "O", "count": 5, "mean_charge": -1.55, "in_the_perfect_crystal": -1.44}]}, "+3": {"guest": 1.81, "atom_that_it_replaces": -0.85, "nearest_neighbours": [{"element": "O", "count": 3, "mean_charge": -1.58, "in_the_perfect_crystal": -1.44}]}, "0": {"guest": -0.15, "atom_that_it_replaces": -0.85, "nearest_neighbours": [{"element": "O", "count": 1, "mean_charge": -1.57, "in_the_perfect_crystal": -1.44}]}, "−1": {"guest": -0.68, "atom_that_it_replaces": -0.85, "nearest_neighbours": [{"element": "O", "count": 1, "mean_charge": -1.54, "in_the_perfect_crystal": -1.44}]}, "−2": {"guest": -1.53, "atom_that_it_replaces": -0.85, "nearest_neighbours": [{"element": "Y", "count": 4, "mean_charge": 2.09, "in_the_perfect_crystal": 2.29}, {"element": "O", "count": 1, "mean_charge": -1.44, "in_the_perfect_crystal": -1.44}, {"element": "F", "count": 2, "mean_charge": -0.86, "in_the_perfect_crystal": -0.85}]}, "−3": {"guest": -1.97, "atom_that_it_replaces": -0.85, "nearest_neighbours": [{"element": "Y", "count": 4, "mean_charge": 2.05, "in_the_perfect_crystal": 2.29}, {"element": "O", "count": 1, "mean_charge": -1.44, "in_the_perfect_crystal": -1.44}]}, "−4": {"guest": -2.01, "atom_that_it_replaces": -0.85, "nearest_neighbours": [{"element": "Y", "count": 4, "mean_charge": 1.95, "in_the_perfect_crystal": 2.29}]}}}, "second_code": {"method": "Our DFT code repeated the stable states in r²SCAN as single points on VASP's structures and spins, with its own PAW files and its own energies of the elements. It then searched each for a lower electronic state, with the spin free and the atoms held. The structures, the band edges, any change in a larger supercell and any hydrogen-like estimate are taken from the first calculation, so those aren't checked.", "levels_above_valence_band": {"(+5/+3)": {"VASP_eV": 3.3, "dft_eV": 3.35, "difference_as_percent_of_the_gap": 0.7}, "(0/−1)": {"VASP_eV": 4.89, "dft_eV": 4.86, "difference_as_percent_of_the_gap": -0.6}, "(−1/−2)": {"VASP_eV": 5.21, "dft_eV": 5.23, "difference_as_percent_of_the_gap": 0.3}, "(−2/−3)": {"VASP_eV": 5.54, "dft_eV": 5.51, "difference_as_percent_of_the_gap": -0.4}, "(−3/−4)": {"VASP_eV": 6.58, "dft_eV": 6.54, "difference_as_percent_of_the_gap": -0.5}}, "formation_energy_from_the_elements_in_mid_gap": {"VASP_eV": 9.0, "dft_eV": 8.84, "difference_as_percent": -1.8}, "search_by_charge": {"+5": "It found no state more than 0.05 eV lower.", "+3": "It found no state more than 0.05 eV lower.", "0": "It found no state more than 0.05 eV lower.", "−1": "It found no state more than 0.05 eV lower.", "−2": "It found no state more than 0.05 eV lower.", "−3": "It found no state more than 0.05 eV lower.", "−4": "It found no state more than 0.05 eV lower."}}, "g0w0": {"method": "Our DFT code ran G₀W₀ from r²SCAN, without spin–orbit coupling, on the host's own cell, with a k-mesh of 8×8×4, and on the defect's closed shells, with the supercell's 66 sites and one k-point. A closed shell's quasiparticle gives the level with the atoms held, and our own code corrects that for the cell's size, taking its charge as a point. VASP's energy of the relaxation that follows is added where an electron leaves, and subtracted where one arrives. A level that takes several electrons at once is the mean of its steps. These levels weren't converged in the cell's size or checked against measurements, and a d or f level can depend strongly on the functional from which G₀W₀ starts.", "host's_gap_eV": 7.62, "levels": {"(+5/+3)": {"r²SCAN's_level_as_percent_of_HSE06's_gap": 50, "G₀W₀'s_level_above_its_valence_band_eV": 3.73, "as_percent_of_its_gap": 49, "steps": [{"from_charge": 5, "to_charge": 4, "G₀W₀'s_level_with_the_atoms_held_eV": 6.26, "r²SCAN's_relaxation_energy_eV": 1.46, "change_in_a_larger_supercell_eV": -0.09}, {"from_charge": 3, "to_charge": 4, "r²SCAN's_relaxation_energy_eV": 1.38, "change_in_a_larger_supercell_eV": 0.01}]}, "(0/−1)": {"r²SCAN's_level_as_percent_of_HSE06's_gap": 74, "G₀W₀'s_level_above_its_valence_band_eV": 5.37, "as_percent_of_its_gap": 71, "steps": [{"from_charge": -1, "to_charge": 0, "G₀W₀'s_level_with_the_atoms_held_eV": 4.1, "r²SCAN's_relaxation_energy_eV": 1.27, "change_in_a_larger_supercell_eV": 0.01}]}, "(−1/−2)": {"r²SCAN's_level_as_percent_of_HSE06's_gap": 78, "G₀W₀'s_level_above_its_valence_band_eV": 5.96, "as_percent_of_its_gap": 78, "steps": [{"from_charge": -1, "to_charge": -2, "G₀W₀'s_level_with_the_atoms_held_eV": 7.47, "r²SCAN's_relaxation_energy_eV": 1.42, "doubt": "Relaxed from its copy nearest the initial structure, the final state lies 0.06 eV lower in this supercell, so the relaxation energy is unsure by at least that difference.", "change_in_a_larger_supercell_eV": -0.09}]}, "(−2/−3)": {"r²SCAN's_level_as_percent_of_HSE06's_gap": 83, "G₀W₀'s_level_above_its_valence_band_eV": 6.1, "as_percent_of_its_gap": 80, "steps": [{"from_charge": -3, "to_charge": -2, "G₀W₀'s_level_with_the_atoms_held_eV": 5.12, "r²SCAN's_relaxation_energy_eV": 0.92, "change_in_a_larger_supercell_eV": 0.06}]}, "(−3/−4)": {"r²SCAN's_level_as_percent_of_HSE06's_gap": 99, "G₀W₀'s_level_above_its_valence_band_eV": 7.36, "as_percent_of_its_gap": 97, "steps": [{"from_charge": -3, "to_charge": -4, "G₀W₀'s_level_with_the_atoms_held_eV": 8.23, "r²SCAN's_relaxation_energy_eV": 0.84, "change_in_a_larger_supercell_eV": -0.03}]}}}}, "HSE06": {"method": {"name": "HSE06 supercell at one k-point, with the atoms relaxed from where r²SCAN left them after a search in PBEsol, and corrected for its size, with r²SCAN's changes of energy in a larger supercell of 132 atoms", "program": "Our DFT code, after the semilocal runs in VASP 6.6.1, with our own scripts for the search, the relaxations and the size correction", "known_error": "As it's run here, against 18 measured levels of s and p elements on a site (13 in Si or Ge), this method was 0.08 eV off on average, or 9% of the gap (36% at worst), and mostly too high, where guessing mid-gap is 32% off. That passed our mark. The tests of the method as it's run here weren't blind: the calculation, and our rules for which values count, were refined after results on those cases had been seen, though nothing was fitted to them."}, "values": {"host_band_gap_eV": 6.64, "stable_charges": null, "transition_levels": [{"charges": "+5/+3", "above_valence_band_eV": 3.5, "below_conduction_band_eV": 3.14}, {"charges": "+3/0", "above_valence_band_eV": null, "below_conduction_band_eV": null}, {"charges": "0/-1", "above_valence_band_eV": 4.84, "below_conduction_band_eV": 1.8}, {"charges": "-1/-2", "above_valence_band_eV": 5.49, "below_conduction_band_eV": 1.15}, {"charges": "-2/-3", "above_valence_band_eV": 5.58, "below_conduction_band_eV": 1.06}, {"charges": "-3/-4", "above_valence_band_eV": 6.63, "below_conduction_band_eV": 0.01}]}}, "DD-RSH-CAM": {"method": {"name": "DD-RSH-CAM supercell at one k-point, with the atoms relaxed from where r²SCAN left them after a search in PBEsol, and corrected for its size, with r²SCAN's changes of energy in a larger supercell of 132 atoms", "program": "Our DFT code, after the semilocal runs in VASP 6.6.1, with our own scripts for the search, the relaxations and the size correction", "known_error": "As it's run here, against 16 measured levels of s and p elements on a site (13 in Si or Ge), this method was 0.10 eV off on average, or 10% of the gap (42% at worst), and mostly too high, where guessing mid-gap is 31% off. That passed our mark. It gave no value for 2 more. The tests of the method as it's run here weren't blind: the calculation, and our rules for which values count, were refined after results on those cases had been seen, though nothing was fitted to them."}, "values": {"host_band_gap_eV": 8.52, "stable_charges": null, "transition_levels": [{"charges": "+5/+3", "above_valence_band_eV": 4.88, "below_conduction_band_eV": 3.64}, {"charges": "+3/0", "above_valence_band_eV": null, "below_conduction_band_eV": null}, {"charges": "0/-1", "above_valence_band_eV": 5.91, "below_conduction_band_eV": 2.61}, {"charges": "-1/-2", "above_valence_band_eV": 6.78, "below_conduction_band_eV": 1.74}, {"charges": "-2/-3", "above_valence_band_eV": 6.82, "below_conduction_band_eV": 1.71}, {"charges": "-3/-4", "above_valence_band_eV": 7.86, "below_conduction_band_eV": 0.66}, {"charges": "-4/-5", "above_valence_band_eV": 8.06, "below_conduction_band_eV": 0.47}]}}}, "formation_energy_from_the_elements_in_mid_gap": {"about": "The guest comes from its element at 0 K, and any atom that it replaces returns to its own, so no compound limits their chemical potentials. The Fermi level is in the middle of HSE06's gap, and each method has its own lowest charge there. The elements have r²SCAN's structures and magnetic orders in each method, but for weak moments and moves worth under 0.05 eV, and any change that r²SCAN found in a larger supercell is added in each. Unless it's noted otherwise, the r²SCAN and rev-vdW-DF2 values are VASP's, shifted by our DFT code's difference from it on single points in r²SCAN. The HSE06 value comes from the same code and supercells as its levels, with no dispersion forces. The rev-vdW-DF2 value comes from single points in VASP on r²SCAN's structures and spins, at each charge within 0.5 eV of the lowest in r²SCAN. HSE06's and rev-vdW-DF2's formation energies haven't been checked against measurements.", "r²SCAN": {"program": "VASP, shifted towards our DFT code", "charge": 3, "energy_eV": 8.84}, "HSE06": {"no_value": "It isn't settled in this method."}, "rev-vdW-DF2": {"program": "VASP, shifted towards our DFT code", "charge": 3, "energy_eV": 8.76}, "agreement": {"on_the_sign": "they agree", "spread_eV": 0.08, "spread_as_percent_of_the_mean_size": 1}}, "explaining_quantities": {"about": "These are for the first supercell, and the charges that came out stable, except those whose energy is only an estimate. Each functional relaxes from the last one's structure, and stops once it's predicted to gain under 8 meV more (16 in r²SCAN, after its first step), so distances may be a few hundredths of an Å off its own minimum, or still the last one's. One k-point can split bonds that should be equal, by as much as 6% for a soft centre in a narrow gap, and so a splitting of that size doesn't show a real distortion. A guest's move off its site may be false too. Orbitals are Kohn–Sham ones at the supercell's one k-point, which misses the band edges, and count from that functional's own valence-band top with no correction for the cell's charge, so they aren't transition levels. The nearest atoms needn't all be bonded.", "host_band_edges_on_r²SCAN's_structure_with_the_mean_potentials_aligned": {"r²SCAN": {"valence_band_top_eV": 0.0, "conduction_band_bottom_eV": 5.5}, "HSE06": {"valence_band_top_eV": -0.74, "conduction_band_bottom_eV": 5.89}}, "host_static_permittivity_in_r²SCAN_principal_values": [11.8, 12.6, 12.6], "r²SCAN": {"moments_and_shares": "within VASP's atomic spheres", "nearest_atoms_of_the_replaced_atom_Å": {"Y": [2.42, 2.43, 2.43, 2.43], "F": [2.58, 2.58, 2.58], "O": [2.72, 2.72, 2.72]}, "by_charge": {"+5": {"is_settled": false, "nearest_atoms_Å": {"O": [1.71, 1.77, 1.77, 1.77, 1.78, 2.76], "Y": [2.71, 2.73, 2.94, 2.97]}, "guest_off_its_site_Å": 2.01, "largest_move_of_a_host_atom_Å": 0.84, "the_cell's_moment_μB": 0, "highest_filled_orbital": {"eV": 0.02, "percent_on_the_guest": 0}, "lowest_empty_orbital": {"eV": 5.55, "percent_on_the_guest": 6}}, "+3": {"is_settled": false, "nearest_atoms_Å": {"O": [1.71, 1.72, 1.75, 2.9, 2.91, 2.91], "Y": [2.63, 2.78, 2.78], "F": [2.88]}, "guest_off_its_site_Å": 2.34, "largest_move_of_a_host_atom_Å": 0.67, "the_cell's_moment_μB": 0, "highest_filled_orbital": {"eV": 2.02, "percent_on_the_guest": 29}, "lowest_empty_orbital": {"eV": 5.43, "percent_on_the_guest": 4}}, "0": {"is_settled": false, "nearest_atoms_Å": {"O": [1.82, 2.92], "F": [2.57, 2.58, 2.65, 2.67], "Y": [2.6, 2.6, 2.92, 2.92]}, "guest_off_its_site_Å": 1.73, "largest_move_of_a_host_atom_Å": 0.28, "the_cell's_moment_μB": 1, "moment_on_the_guest_μB": 0.26, "highest_filled_orbital": {"eV": 3.16, "percent_on_the_guest": 33}, "lowest_empty_orbital": {"eV": 4.6, "percent_on_the_guest": 24}}, "-1": {"is_settled": false, "nearest_atoms_Å": {"O": [1.84], "Y": [2.54, 2.63, 2.7, 3.31], "F": [2.65, 2.96, 3.0, 3.08, 3.2]}, "guest_off_its_site_Å": 1.99, "largest_move_of_a_host_atom_Å": 1.01, "the_cell's_moment_μB": 0, "highest_filled_orbital": {"eV": 3.32, "percent_on_the_guest": 30}, "lowest_empty_orbital": {"eV": 5.29, "percent_on_the_guest": 1}}, "-2": {"is_settled": false, "nearest_atoms_Å": {"Y": [2.52, 2.52, 2.73, 2.99], "O": [2.83, 3.14, 3.24], "F": [2.99, 3.07, 3.17]}, "guest_off_its_site_Å": 0.77, "largest_move_of_a_host_atom_Å": 2.22, "the_cell's_moment_μB": 1, "moment_on_the_guest_μB": 0.26, "highest_filled_orbital": {"eV": 3.52, "percent_on_the_guest": 32}, "lowest_empty_orbital": {"eV": 4.53, "percent_on_the_guest": 29}}, "-3": {"is_settled": false, "nearest_atoms_Å": {"Y": [2.5, 2.5, 2.66, 2.91], "O": [3.0, 3.18, 3.18], "F": [3.1, 3.11, 3.24]}, "guest_off_its_site_Å": 0.79, "largest_move_of_a_host_atom_Å": 2.25, "the_cell's_moment_μB": 0, "highest_filled_orbital": {"eV": 3.72, "percent_on_the_guest": 30}, "lowest_empty_orbital": {"eV": 5.5, "percent_on_the_guest": 1}}, "-4": {"is_settled": false, "nearest_atoms_Å": {"Y": [2.49, 2.58, 2.66, 2.98], "O": [3.05, 3.18, 3.33], "F": [3.11, 3.13, 3.3]}, "guest_off_its_site_Å": 0.85, "largest_move_of_a_host_atom_Å": 2.13, "the_cell's_moment_μB": 1, "moment_on_the_guest_μB": -0.01, "highest_filled_orbital": {"eV": 4.46, "percent_on_the_guest": 3}, "lowest_empty_orbital": {"eV": 5.3, "percent_on_the_guest": 0}}}}, "HSE06": {"moments_and_shares": "Hirshfeld's and Voronoi's, in our DFT code", "nearest_atoms_of_the_replaced_atom_Å": {"Y": [2.43, 2.43, 2.43, 2.43], "F": [2.59, 2.59, 2.59], "O": [2.72, 2.72, 2.72]}, "by_charge": {"+5": {"is_settled": false, "nearest_atoms_Å": {"O": [1.7, 1.75, 1.76, 1.76, 1.77, 2.76], "Y": [2.69, 2.71, 2.93, 2.97]}, "guest_off_its_site_Å": 2.02, "largest_move_of_a_host_atom_Å": 0.84, "the_cell's_moment_μB": 0, "highest_filled_orbital": {"eV": -0.01, "percent_on_the_guest": 0}, "lowest_empty_orbital": {"eV": 6.77, "percent_on_the_guest": 4}}, "+3": {"is_settled": false, "nearest_atoms_Å": {"O": [1.7, 1.71, 1.73, 2.9, 2.91, 2.92], "Y": [2.62, 2.78, 2.78], "F": [2.87]}, "guest_off_its_site_Å": 2.35, "largest_move_of_a_host_atom_Å": 0.68, "the_cell's_moment_μB": 0, "highest_filled_orbital": {"eV": 2.44, "percent_on_the_guest": 40}, "lowest_empty_orbital": {"eV": 6.62, "percent_on_the_guest": 7}}, "0": {"is_settled": false, "nearest_atoms_Å": {"O": [1.81, 2.91], "F": [2.57, 2.58, 2.65, 2.66], "Y": [2.63, 2.63, 2.91, 2.93]}, "guest_off_its_site_Å": 1.74, "largest_move_of_a_host_atom_Å": 0.3, "the_cell's_moment_μB": 1, "moment_on_the_guest_μB": 0.42, "highest_filled_orbital": {"eV": 3.68, "percent_on_the_guest": 46}, "lowest_empty_orbital": {"eV": 5.65, "percent_on_the_guest": 35}}, "-1": {"is_settled": false, "nearest_atoms_Å": {"O": [1.83], "Y": [2.56, 2.64, 2.7, 3.29], "F": [2.65, 2.96, 3.0, 3.08, 3.19]}, "guest_off_its_site_Å": 2.0, "largest_move_of_a_host_atom_Å": 1.01, "the_cell's_moment_μB": 0, "highest_filled_orbital": {"eV": 3.81, "percent_on_the_guest": 46}, "lowest_empty_orbital": {"eV": 6.36, "percent_on_the_guest": 6}}, "-2": {"is_settled": false, "nearest_atoms_Å": {"Y": [2.51, 2.55, 2.72, 3.0], "O": [2.83, 3.16, 3.23], "F": [2.98, 3.04, 3.2]}, "guest_off_its_site_Å": 0.76, "largest_move_of_a_host_atom_Å": 2.22, "the_cell's_moment_μB": 1, "moment_on_the_guest_μB": 0.5, "highest_filled_orbital": {"eV": 4.01, "percent_on_the_guest": 52}, "lowest_empty_orbital": {"eV": 5.58, "percent_on_the_guest": 46}}, "-3": {"is_settled": false, "nearest_atoms_Å": {"Y": [2.49, 2.53, 2.65, 2.91], "O": [3.0, 3.18, 3.19], "F": [3.09, 3.1, 3.26]}, "guest_off_its_site_Å": 0.77, "largest_move_of_a_host_atom_Å": 2.24, "the_cell's_moment_μB": 0, "highest_filled_orbital": {"eV": 4.28, "percent_on_the_guest": 50}, "lowest_empty_orbital": {"eV": 6.61, "percent_on_the_guest": 4}}, "-4": {"is_settled": false, "nearest_atoms_Å": {"Y": [2.5, 2.58, 2.65, 2.99], "O": [3.03, 3.18, 3.33], "F": [3.09, 3.15, 3.3]}, "guest_off_its_site_Å": 0.85, "largest_move_of_a_host_atom_Å": 2.12, "the_cell's_moment_μB": 1, "moment_on_the_guest_μB": 0.0, "highest_filled_orbital": {"eV": 5.02, "percent_on_the_guest": 6}, "lowest_empty_orbital": {"eV": 6.4, "percent_on_the_guest": 3}}}}, "DD-RSH-CAM": {"moments_and_shares": "Hirshfeld's and Voronoi's, in our DFT code", "nearest_atoms_of_the_replaced_atom_Å": {"Y": [2.43, 2.43, 2.43, 2.43], "F": [2.59, 2.59, 2.59], "O": [2.72, 2.72, 2.72]}, "by_charge": {"+5": {"is_settled": false, "nearest_atoms_Å": {"O": [1.68, 1.73, 1.74, 1.74, 1.75, 2.77], "Y": [2.69, 2.72, 2.93, 2.95]}, "guest_off_its_site_Å": 2.03, "largest_move_of_a_host_atom_Å": 0.86, "the_cell's_moment_μB": 0, "highest_filled_orbital": {"eV": 0.01, "percent_on_the_guest": 0}, "lowest_empty_orbital": {"eV": 8.66, "percent_on_the_guest": 5}}, "+3": {"is_settled": false, "nearest_atoms_Å": {"O": [1.68, 1.68, 1.7, 2.92, 2.93, 2.94], "Y": [2.61, 2.78, 2.78], "F": [2.88]}, "guest_off_its_site_Å": 2.36, "largest_move_of_a_host_atom_Å": 0.7, "the_cell's_moment_μB": 0, "highest_filled_orbital": {"eV": 2.97, "percent_on_the_guest": 43}, "lowest_empty_orbital": {"eV": 8.53, "percent_on_the_guest": 5}}, "0": {"is_settled": false, "nearest_atoms_Å": {"O": [1.79, 2.94], "F": [2.6, 2.61, 2.66, 2.67], "Y": [2.64, 2.64, 2.92, 2.96]}, "guest_off_its_site_Å": 1.74, "largest_move_of_a_host_atom_Å": 0.31, "the_cell's_moment_μB": 1, "moment_on_the_guest_μB": 0.44, "highest_filled_orbital": {"eV": 4.28, "percent_on_the_guest": 48}, "lowest_empty_orbital": {"eV": 7.52, "percent_on_the_guest": 36}}, "-1": {"is_settled": false, "nearest_atoms_Å": {"O": [1.81], "Y": [2.58, 2.63, 2.7, 3.27], "F": [2.69, 2.98, 3.03, 3.12, 3.22]}, "guest_off_its_site_Å": 2.01, "largest_move_of_a_host_atom_Å": 1.0, "the_cell's_moment_μB": 0, "highest_filled_orbital": {"eV": 4.39, "percent_on_the_guest": 47}, "lowest_empty_orbital": {"eV": 8.17, "percent_on_the_guest": 6}}, "-2": {"is_settled": false, "nearest_atoms_Å": {"Y": [2.49, 2.57, 2.75, 3.01], "O": [2.87, 3.17, 3.25], "F": [2.99, 3.07, 3.23]}, "guest_off_its_site_Å": 0.76, "largest_move_of_a_host_atom_Å": 2.21, "the_cell's_moment_μB": 1, "moment_on_the_guest_μB": 0.51, "highest_filled_orbital": {"eV": 4.56, "percent_on_the_guest": 53}, "lowest_empty_orbital": {"eV": 7.38, "percent_on_the_guest": 47}}, "-3": {"is_settled": false, "nearest_atoms_Å": {"Y": [2.49, 2.55, 2.68, 2.91], "O": [3.03, 3.19, 3.22], "F": [3.11, 3.12, 3.3]}, "guest_off_its_site_Å": 0.76, "largest_move_of_a_host_atom_Å": 2.23, "the_cell's_moment_μB": 0, "highest_filled_orbital": {"eV": 4.88, "percent_on_the_guest": 52}, "lowest_empty_orbital": {"eV": 8.48, "percent_on_the_guest": 5}}, "-4": {"is_settled": false, "nearest_atoms_Å": {"Y": [2.53, 2.57, 2.66, 2.99], "O": [3.05, 3.23, 3.33], "F": [3.11, 3.17, 3.32]}, "guest_off_its_site_Å": 0.85, "largest_move_of_a_host_atom_Å": 2.11, "the_cell's_moment_μB": 1, "moment_on_the_guest_μB": 0.0, "highest_filled_orbital": {"eV": 5.65, "percent_on_the_guest": 6}, "lowest_empty_orbital": {"eV": 8.23, "percent_on_the_guest": 4}}, "-5": {"is_settled": false, "nearest_atoms_Å": {"Y": [2.53, 2.58, 2.67, 2.96], "O": [3.07, 3.27, 3.35], "F": [3.1, 3.16, 3.33]}, "guest_off_its_site_Å": 0.81, "largest_move_of_a_host_atom_Å": 2.02, "the_cell's_moment_μB": 0, "highest_filled_orbital": {"eV": 5.75, "percent_on_the_guest": 4}, "lowest_empty_orbital": {"eV": 8.48, "percent_on_the_guest": 5}}}}}, "structure": {"host": {"relaxed_in": "r²SCAN", "relaxed_by": "our DFT code", "cell": {"a": 3.796, "c": 18.899}, "sites": [["Y", "6c", 0, 0, 0.2415], ["O", "6c", 0, 0, 0.1213], ["F", "6c", 0, 0, 0.3695]], "starting_structure": "a measured one from the Crystallography Open Database"}, "defect_in_r²SCAN": {"supercell_vectors_Å": [[7.592, -6.575, 0.0], [-7.592, -2.192, 6.3], [-1.898, -7.671, -6.3]], "the_16_nearest_atoms_from_the_guest_by_charge_Å": {"+5, not settled": [["O", 1.18, 0.69, -1.03], ["O", -0.13, 1.4, 1.07], ["O", -0.21, -1.59, -0.74], ["O", 1.16, -0.85, 1.04], ["O", -1.5, 0.63, -0.72], ["Y", 1.96, -1.43, -1.21], ["Y", -0.23, 2.41, -1.26], ["O", -2.09, -1.25, 1.28], ["Y", -2.37, -1.38, -1.05], ["Y", 1.74, 0.94, 2.21], ["Y", -2.13, 0.82, 2.07], ["Y", -0.29, -2.36, 2.07], ["F", -0.25, -0.21, 3.16], ["F", 1.63, -1.21, -3.39], ["F", -2.01, -1.2, -3.31], ["F", -0.23, 2.12, -3.46]], "+3, not settled": [["O", -1.37, 0.33, -0.98], ["O", 1.35, 0.35, -1.0], ["O", 0.0, 1.53, 0.85], ["Y", -0.04, 2.08, -1.61], ["Y", 1.98, 0.38, 1.91], ["Y", -2.03, 0.37, 1.87], ["F", -0.04, -0.52, 2.83], ["O", 2.07, -1.71, 1.09], ["O", -0.02, -2.81, -0.75], ["O", -2.08, -1.73, 1.09], ["Y", 1.98, -1.89, -1.2], ["Y", -2.03, -1.9, -1.21], ["Y", -0.02, -2.67, 1.57], ["O", -0.04, 3.96, -0.69], ["F", -0.03, 1.56, -3.73], ["O", 3.63, 1.48, 1.01]], "0, not settled": [["O", 0.37, 0.23, 1.77], ["F", 0.44, -2.14, -1.35], ["F", -1.65, 1.48, -1.33], ["Y", 0.46, -2.2, 1.32], ["Y", -1.68, 1.51, 1.3], ["F", 2.43, -1.04, 0.21], ["F", 0.35, 2.63, 0.23], ["Y", 2.31, 1.36, 1.15], ["Y", -1.54, -0.85, -2.33], ["O", 0.37, 0.22, -2.89], ["F", 2.45, 1.39, -1.23], ["Y", 2.26, -0.85, -2.21], ["Y", 0.39, 2.39, -2.2], ["O", -1.51, -3.05, 1.75], ["O", -3.39, 0.22, 1.78], ["F", -3.27, -1.88, -1.12]], "-1, not settled": [["O", -1.07, -0.75, 1.3], ["Y", 2.17, 1.12, 0.73], ["Y", -2.4, 0.89, 0.6], ["F", 1.85, 0.83, -1.71], ["Y", -0.12, -2.64, 0.57], ["F", -2.63, -1.18, -0.68], ["F", 1.81, -2.26, -0.8], ["F", -2.2, 1.02, -1.9], ["F", -0.45, -2.6, -1.8], ["Y", -0.24, -0.27, 3.29], ["Y", -0.24, 1.86, -2.87], ["O", 1.76, 0.87, 2.84], ["O", -0.18, -0.3, -3.47], ["Y", 1.68, -1.33, -2.82], ["O", -2.19, 0.93, 2.89], ["Y", -2.08, -1.32, -2.83]], "-2, not settled": [["Y", 0.73, -0.09, -2.41], ["Y", -1.37, -1.19, 1.74], ["Y", 0.61, 2.2, 1.5], ["O", -1.38, 1.13, 2.19], ["Y", 2.39, -1.03, 1.47], ["F", 2.58, -1.1, -1.04], ["F", 0.69, 2.89, -0.74], ["O", 0.59, -2.21, 2.15], ["F", -3.15, -0.12, 0.39], ["O", -1.16, 1.33, -2.71], ["F", -1.33, -3.14, 0.39], ["O", 2.54, 1.14, 2.07], ["F", -1.22, -1.07, -3.16], ["Y", -2.93, 0.06, -2.02], ["O", 0.81, -2.32, -2.67], ["F", -1.38, 3.35, 0.53]], "-3, not settled": [["Y", 0.83, -0.23, -2.34], ["Y", -1.38, -1.15, 1.74], ["Y", 0.5, 2.11, 1.55], ["Y", 2.31, -1.03, 1.44], ["O", -1.47, 1.15, 2.35], ["F", 2.65, -1.2, -1.09], ["F", 0.68, 2.97, -0.61], ["O", -1.17, 1.29, -2.66], ["O", 0.56, -2.24, 2.19], ["F", -3.21, -0.15, 0.44], ["Y", -2.87, 0.01, -1.94], ["O", 2.51, 1.14, 2.11], ["F", -1.35, -3.2, 0.44], ["F", -1.19, -1.12, -3.13], ["F", -1.44, 3.32, 0.57], ["O", 0.81, -2.44, -2.64]], "-4, not settled": [["Y", 0.95, -0.51, -2.25], ["Y", -1.35, -1.23, 1.81], ["Y", 0.5, 2.01, 1.67], ["Y", 2.28, -1.16, 1.53], ["O", -1.49, 1.02, 2.45], ["F", 0.66, 3.01, -0.43], ["F", 2.67, -1.4, -0.84], ["O", -1.41, 1.21, -2.58], ["F", -3.24, -0.28, 0.55], ["O", 0.54, -2.37, 2.27], ["F", -1.19, -1.24, -2.9], ["Y", -2.94, -0.14, -1.83], ["O", 2.48, 1.0, 2.23], ["F", -1.48, 3.18, 0.68], ["F", -1.35, -3.3, 0.5], ["O", 2.54, 1.04, -2.44]]}}}, "notes": {"on all the methods": ["Charges from +5 to −5 were calculated, in a supercell of 66 atoms whose images lie 10.0 Å apart. There, at one mean-value k-point, away from Γ, VASP relaxed 201 defect structures with PBEsol, and then, with r²SCAN, the best at each charge that the defect held. A relaxation stops, often at its first step in the second functional, once it is predicted to gain under 4 meV more in the first or 8 meV in the second (16 after its first step), and that gain is counted. One that runs out of steps may have up to 50 meV left. The size correction (after Kumagai and Oba) uses a static permittivity of 11.8 to 12.6 by axis. Of the structures in PBEsol, 112 began from random distortions, at charges of +5, +3, +2, +1, 0, −1, −2, −3, −4 and −5, and one of these came to no usable end. Where PBEsol left other forms near the best there, the lowest few were relaxed in r²SCAN too. Last, 20 in PBEsol began from the best structure of a nearby charge, which led to a lower state at a charge of −1. That stage, with its finds carried to nearby charges, lowered the first supercell's own state by 0.05 eV at −1 and 0.13 eV at −2. Since the first supercell's size can decide between close structures, five more of them, at charges of +5, −1 and −4, were relaxed in r²SCAN in a larger one too. So were three that came of relaxing a winner's structure at a nearby charge in the first supercell, at charges of −2, −3 and −5. For the charge −2 such a structure lies 0.32 eV (5% of HSE06's gap) below the earlier choice there, and 0.30 eV below it in the first supercell. It began from a structure that had won at −4, and takes the earlier one's place in both cells. For the charge −3 such a structure lies 0.35 eV (5% of HSE06's gap) below the earlier choice there, and 0.20 eV below it in the first supercell. It began from a structure that had won at −4, and takes the earlier one's place in both cells. For the charge −4 such a structure lies 0.10 eV (2% of HSE06's gap) below the earlier choice there, and 0.07 eV above it in the first supercell. It takes that one's place in both cells. For the charge −5 such a structure lies 0.24 eV (4% of HSE06's gap) below the earlier choice there, and 0.05 eV above it in the first supercell. It began from a structure that had won at −4, and takes the earlier one's place in both cells. A structure that was replaced didn't go on to the hybrids, in which it could be the lower.", "At a charge of −1 it has moved so far that it is really an interstitial beside a vacancy.", "Only the nearest neighbours are listed, so longer bonds may be left out.", "Every value leaves out spin–orbit coupling, which in r²SCAN hardly changes the host's gap.", "The host was relaxed with its symmetry kept. On a coarser k-mesh that both codes took, VASP's gap with the supercell's PAW files differs from our DFT code's in HSE06 by −0.002 eV (+0.0%), and in DD-RSH-CAM by +0.013 eV (+0.2%).", "DD-RSH-CAM's share of exact exchange comes from the electronic permittivity in r²SCAN, and wasn't made self-consistent.", "The search can still miss a lower structure. In 91 settled defects of a random sample, twelve further random starting structures at each charge that they held lowered the least energy at some Fermi level by over 0.1 eV in 11, in r²SCAN's first supercell. The median of those falls was 0.4 eV (17% of the gap), and the largest 1.9 eV. Counting unstable charges too, 27 of 424 states fell by over 0.1 eV. This record's values include no such further random structures.", "At a charge of −1 and −2, the search's last stage replaced its earlier state, for a gain of under 0.5 eV. That earlier state could still be the lower in a larger supercell or a hybrid.", "To scale any error here, 0.1 eV is 1.5% of this crystal's gap in HSE06. The tests and other runs of ours that the methods' notes cite mostly used earlier builds of the programs."], "on r²SCAN": ["Aligned by the mean electrostatic potential, HSE06's valence-band top lies 0.74 eV below r²SCAN's, and its conduction-band bottom 0.39 eV above r²SCAN's, whose gap is 5.50 eV with the supercell's settings. Unless it is said below, a deep level stays put while those edges move, so its depth changes by that edge's shift.", "With r²SCAN, VASP also relaxed the states that are stable or nearly so in a larger supercell, of 132 atoms whose images lie 12.8 Å apart, and corrected them likewise. That changed their energies by +0.10 eV at +5, +0.01 eV at +4, +0.02 eV at +3, −0.04 eV at +2, −0.03 eV at +1, −0.03 eV at 0, −0.03 eV at −1, −0.12 eV at −2, −0.06 eV at −3, −0.09 eV at −4 and −0.07 eV at −5. The results include those changes, while the structures and the relaxation that follows a capture are the first cell's. Any other charge takes the change of the nearest one that was repeated, or of that one's earlier structure where the larger cell chose another. Counting from the valence-band top, and with the structures that the larger cell chose, the first cell alone gave (+5/+3) at 3.34 eV; (+3/0) at 4.39 eV; (0/−1) at 4.89 eV; (−1/−2) at 5.30 eV; (−2/−3) at 5.48 eV; (−3/−4) at 6.61 eV. Not all of that is settled.", "The level (+5/+3) takes more than one electron at once (negative U), and there the charge +4 lies 0.73 eV higher.", "At a charge of −3, it has 4 Y at 2.50 to 2.91 Å and 1 O at 3.00 Å, where F had 4 Y at 2.43 Å, 3 F at 2.58 Å and 3 O at 2.72 Å (of which 2 O are now 3.18 to 3.47 Å away and 3 F are now 3.10 to 3.53 Å away), and lies 0.8 Å off the site, and one F atom has moved 2.2 Å away from the defect's site. At a charge of −2, with one unpaired electron and 58% of the atoms' spin on one Si and one Y, it has 4 Y at 2.52 to 2.99 Å, 1 O at 2.83 Å and 2 F at 2.99 to 3.07 Å, where F had 4 Y at 2.43 Å, 3 F at 2.58 Å and 3 O at 2.72 Å (of which 2 O are now 3.14 to 3.47 Å away and 1 F is now 3.55 Å away), and lies 0.8 Å off the site, and one F atom has moved 2.2 Å away from the defect's site. At a charge of −4, with one unpaired electron, it has 4 Y at 2.49 to 2.98 Å, where F had 4 Y at 2.43 Å, 3 F at 2.58 Å and 3 O at 2.72 Å (of which 3 O are now 3.05 to 3.48 Å away and 3 F are now 3.11 to 3.38 Å away), and lies 0.9 Å off the site, and one F atom has moved 2.1 Å away from the defect's site. At a charge of −1, it has 1 O at 1.84 Å, 2 Y at 2.54 to 2.63 Å and 1 F at 2.65 Å, where F had 4 Y at 2.43 Å, 3 F at 2.58 Å and 3 O at 2.72 Å (of which 2 Y are now 3.42 to 4.22 Å away, 2 O are now 3.83 to 3.88 Å away and 2 F are now 3.08 to 4.17 Å away), and lies 2.0 Å off the site, and one O atom has moved 1.0 Å off its site. At a charge of 0, with one unpaired electron and 76% of the atoms' spin on one Si and two Y, it has 1 O at 1.82 Å, 2 F at 2.57 Å and 2 Y at 2.60 Å, where F had 4 Y at 2.43 Å, 3 F at 2.58 Å and 3 O at 2.72 Å (of which 2 Y are now 2.92 to 4.13 Å away, 2 O are now 3.83 Å away and 1 F is now 3.94 Å away), and lies 1.7 Å off the site.", "At a charge of +1 it or the atoms near it can rearrange, but the best such structure that was found misses being stable by 0.20 eV where it comes nearest: it has 3 O at 1.82 to 2.75 Å, where F had 4 Y at 2.43 Å, 3 F at 2.58 Å and 3 O at 2.72 Å (of which 4 Y are now 2.65 to 4.31 Å away and 3 F are now 3.61 to 3.83 Å away), and lies 1.9 Å off the site.", "The following capture's numbers are only for information, and aren't settled, since the energy of one of its two charges isn't. At a charge of 0 the defect can capture a hole from the valence-band top, which frees 4.17 eV. Of that relaxation, 0.45 eV is the correction for the cell's size, mostly for the ions' polarisation beyond it. The motion and its forces are only those within the cell. An atom moves by 1.5 Å or more, even to the nearest copy of the final structure. By the forces that set off that motion, the phonons' mean energy is 50 meV, and so the Huang–Rhys factor is 27. That makes the band 0.61 eV wide at half its height in the cold, and 0.71 eV at 300 K. The two states' parabolas cross 1.5 eV up, which is the classical barrier to capture without light. Any error in HSE06's gap passes into these energies. This capture is at the level (+1/0), 4.17 eV above the valence-band top and 2.47 eV below the conduction-band bottom. That isn't among the levels above, since the state at a charge of +1 misses being stable by 0.20 eV where it comes nearest. In that state, it has 3 O at 1.82 to 2.75 Å, where F had 4 Y at 2.43 Å, 3 F at 2.58 Å and 3 O at 2.72 Å (of which 4 Y are now 2.65 to 4.31 Å away and 3 F are now 3.61 to 3.83 Å away), and lies 1.9 Å off the site.", "That near the conduction-band bottom, and at so high a charge, (−3/−4) may not lie in the gap at all, given the error of the correction for the cell's size. At a charge of +5 the correction for the cell's size is 3.7 eV. It takes the charge as a point, and hasn't been tested here at so high a charge, so what rests on that state is less sure than usual.", "The closed shell at a charge of +1 came out unstable beside a stable open one, from whose structure it may not have been started. So a lower form or spin of it may have been missed, and its energy and levels aren't settled.", "These numbers aren't settled, and are only for information. The charges that came out stable are +5, +3, 0, −1, −2, −3 and −4. With the Fermi level at the valence-band top, the formation energy came out at 2.29 eV at a charge of +1. Counted from the valence-band top, the runs put the level (+3/0) at 4.37 eV.", "F₂ and O₂ are taken as no richer than at 1000 K and 1 bar, and all else is at 0 K. With the Fermi level less than 2.65 eV above the valence-band top its energy is below zero, so it would form until it had pushed the Fermi level back.", "At a charge of −5, where it isn't stable, the last carriers may be the band's own, which only so small a cell holds near the defect. The size correction reaches 3.7 eV in the first supercell, so the energy at a charge of +5, +4, +3, −4 and −5 is less sure. The level (−3/−4) lies inside r²SCAN's own conduction band, and would leave the gap if it moved with that edge to HSE06's. By this method, the last electron at a charge of −4 is bound hardly more deeply, if at all, than one that traps itself in the perfect crystal, which gains perhaps 0.66 eV with its self-interaction avoided. So it may belong or pass to the host, and that charge may not be stable. Its structure at a charge of +5 and +3 isn't described here, and may differ by bonds that are broken or made. HSE06 often makes so wide a gap too narrow, by a few tenths of an eV or, in the widest, by over 2 eV, so levels may lie further from one edge or both than is given, and one just inside the true gap may be missed. The edges' error also passes into the formation energies of charged states, and of those with a shallow or localised carrier.", "The chemical potentials rest on energies at 0 K in r²SCAN, by our DFT code, of the elements, the host and any competing phases, each relaxed within its symmetry and searched for lower magnetic states in small cells. Those phases were picked from lists of known and predicted crystals by earlier calculations and learned potentials' estimates, so one may have been missed. Unmeasured cells that seem to be only the host with a little of the guest weren't counted.", "The formation energy depends only on the difference between the two chemical potentials, and other pairs may give the same.", "The potentials depend on a compound of which our lists have no measured structure. If it isn't really so stable, the defect would usually cost less.", "Between the charges −3 and −4 this Si's Bader charge changes by only 0.04 e, so the carriers that make that difference probably lie mostly on the host's atoms."], "on HSE06": ["Our DFT code then relaxed the perfect cell and twelve of the defect's structures in HSE06, on the same lattice. The perfect cell's atoms moved by up to 0.01 Å, which gained 0.02 eV, and the defect's structures were given the same moves beforehand. The valence-band top and the gap of 6.64 eV are HSE06's by our DFT code for the crystal's own cell, whose atoms were relaxed likewise, but on a k-mesh and with its symmetry kept. That hardly changed the gap.", "The study in r²SCAN has these doubts. The closed shell at a charge of +1 came out unstable beside a stable open one, from whose structure it may not have been started. So a lower form or spin of it may have been missed, and its energy and levels aren't settled. The hybrid started only from its structures, so a level beside a charge of +1 isn't settled here either.", "At each structure's end our DFT code searched for a lower electronic state, with the net spin free. The atoms were held in that search, so it can miss a state that is lower only once they have moved. For the states that count it found none more than 0.03 eV lower.", "With r²SCAN, VASP also relaxed the states that are stable or nearly so in a larger supercell, of 132 atoms whose images lie 12.8 Å apart, and corrected them likewise. That changed their energies by +0.10 eV at +5, +0.01 eV at +4, +0.02 eV at +3, −0.04 eV at +2, −0.03 eV at +1, −0.03 eV at 0, −0.03 eV at −1, −0.12 eV at −2, −0.06 eV at −3, −0.09 eV at −4 and −0.07 eV at −5. HSE06 wasn't run in that cell, and its energies at those charges are given the same changes. Any other charge takes the change of the nearest one that was repeated, or of that one's earlier structure where the larger cell chose another.", "As the Fermi level rises through the gap, the defect's charge seems to go from +5 to +3, then 0, then −1, then −2, then −3, then −4. (+5/+3) lies 3.50 eV above the valence-band top and 3.14 eV below the conduction-band bottom. It takes more than one electron at once (negative U), and there the charge +4 lies 0.82 eV higher. (+3/0) isn't settled, and came out 4.50 eV above the valence-band top and 2.14 eV below the conduction-band bottom. It takes more than one electron at once (negative U), and there the charge +2 lies 0.43 eV higher and +1 lies 0.13 eV higher. (0/−1) lies 4.84 eV above the valence-band top and 1.80 eV below the conduction-band bottom. (−1/−2) lies 5.49 eV above the valence-band top and 1.15 eV below the conduction-band bottom. (−2/−3) lies 5.58 eV above the valence-band top and 1.06 eV below the conduction-band bottom. (−3/−4) lies 6.63 eV above the valence-band top and 0.01 eV below the conduction-band bottom.", "Counting from the valence-band top, the study from r²SCAN's energies, in the same gap, has (+5/+3) at 3.30 eV; (+3/0) at 4.37 eV; (0/−1) at 4.89 eV; (−1/−2) at 5.21 eV; (−2/−3) at 5.54 eV; (−3/−4) at 6.58 eV. Not all of that study's levels are settled.", "At a charge of −3, it has 4 Y at 2.49 to 2.91 Å and 1 O at 3.00 Å, where F had 4 Y at 2.43 Å, 3 F at 2.59 Å and 3 O at 2.72 Å (of which 2 O are now 3.19 to 3.45 Å away and 3 F are now 3.09 to 3.54 Å away), and lies 0.8 Å off the site, and one F atom has moved 2.2 Å away from the defect's site. At a charge of −4, with one unpaired electron and 42% of the atoms' spin on three Y, it has 4 Y at 2.50 to 2.99 Å and 1 O at 3.03 Å, where F had 4 Y at 2.43 Å, 3 F at 2.59 Å and 3 O at 2.72 Å (of which 2 O are now 3.33 to 3.47 Å away and 3 F are now 3.09 to 3.38 Å away), and lies 0.8 Å off the site, and one F atom has moved 2.1 Å away from the defect's site. At a charge of −2, with one unpaired electron and 50% of the atoms' spin on one Si, it has 4 Y at 2.51 to 3.00 Å, 1 O at 2.83 Å and 2 F at 2.98 to 3.04 Å, where F had 4 Y at 2.43 Å, 3 F at 2.59 Å and 3 O at 2.72 Å (of which 2 O are now 3.16 to 3.45 Å away and 1 F is now 3.56 Å away), and lies 0.8 Å off the site, and one F atom has moved 2.2 Å away from the defect's site. At a charge of −1, it has 1 O at 1.83 Å, 1 Y at 2.56 Å and 1 F at 2.65 Å, where F had 4 Y at 2.43 Å, 3 F at 2.59 Å and 3 O at 2.72 Å (of which 3 Y are now 2.64 to 4.23 Å away, 2 O are now 3.84 to 3.89 Å away and 2 F are now 3.08 to 4.17 Å away), and lies 2.0 Å off the site, and one O atom has moved 1.0 Å off its site. At a charge of 0, with one unpaired electron and 41% of the atoms' spin on one Si, it has 1 O at 1.81 Å and 2 F at 2.58 Å, where F had 4 Y at 2.43 Å, 3 F at 2.59 Å and 3 O at 2.72 Å (of which 4 Y are now 2.63 to 4.14 Å away, 2 O are now 3.85 Å away and 1 F is now 3.94 Å away), and lies 1.7 Å off the site.", "At a charge of +1 it can rearrange, but the best such structure that was found misses being stable by 0.13 eV where it comes nearest: it has 3 O at 1.80 to 2.75 Å, where F had 4 Y at 2.43 Å, 3 F at 2.59 Å and 3 O at 2.72 Å (of which 4 Y are now 2.65 to 4.33 Å away and 3 F are now 3.61 to 3.83 Å away), and lies 1.9 Å off the site.", "The defect's own relaxation in HSE06 gained 0.05 eV at +5, 0.03 eV at +4, 0.03 eV at +3, 0.02 eV at +2, 0.02 eV at +1, 0.02 eV at 0, 0.02 eV at −1, 0.02 eV at −2, 0.02 eV at −3, 0.01 eV at −4 and 0.02 eV at −5.", "The following capture's numbers are only for information, and aren't settled, since one of its two states isn't counted as stable. At a charge of 0 the defect can capture a hole from the valence-band top, which frees 4.37 eV. Of that relaxation, 0.46 eV is the correction for the cell's size, mostly for the ions' polarisation beyond it. The motion and its forces are only those within the cell. An atom moves by 1.5 Å or more, even to the nearest copy of the final structure. By the forces that set off that motion, the phonons' mean energy is 49 meV, and so the Huang–Rhys factor is 28. That makes the band 0.61 eV wide at half its height in the cold, and 0.71 eV at 300 K. The two states' parabolas cross 1.7 eV up, which is the classical barrier to capture without light. Any error in HSE06's gap passes into these energies. This capture is at the level (+1/0), 4.37 eV above the valence-band top and 2.27 eV below the conduction-band bottom. That isn't among the levels above, since the state at a charge of +1 misses being stable by 0.13 eV where it comes nearest. In that state, it has 3 O at 1.80 to 2.75 Å, where F had 4 Y at 2.43 Å, 3 F at 2.59 Å and 3 O at 2.72 Å (of which 4 Y are now 2.65 to 4.33 Å away and 3 F are now 3.61 to 3.83 Å away), and lies 1.9 Å off the site.", "That near the conduction-band bottom, and at so high a charge, (−3/−4) may not lie in the gap at all, given the error of the correction for the cell's size. At a charge of +5 the correction for the cell's size is 2.8 eV. It takes the charge as a point, and hasn't been tested here at so high a charge, so what rests on that state is less sure than usual.", "The charge −2 is stable by only 0.04 eV, which is within this method's error, so it may not be stable at all. In the study in r²SCAN, the last electron at a charge of −4 is bound hardly more deeply, if at all, than one that traps itself in the perfect crystal, which gains perhaps 0.66 eV with its self-interaction avoided. So it may belong or pass to the host, and that charge may not be stable. HSE06 often makes so wide a gap too narrow, by a few tenths of an eV or, in the widest, by over 2 eV, so levels may lie further from one edge or both than is given, and one just inside the true gap may be missed."], "on DD-RSH-CAM": ["Our DFT code then relaxed the perfect cell and twelve of the defect's structures in DD-RSH-CAM, on the same lattice. The perfect cell's atoms moved by up to 0.01 Å, which gained 0.02 eV, and the defect's structures were given the same moves beforehand. The valence-band top and the gap of 8.52 eV are DD-RSH-CAM's by our DFT code for the crystal's own cell, whose atoms were relaxed likewise, but on a k-mesh and with its symmetry kept. That hardly changed the gap. DD-RSH-CAM's share of exact exchange falls from 100% at short range to 31% at long range, which is the inverse of the crystal's electronic permittivity, and is half way between at 0.3 Å.", "The study in r²SCAN has these doubts. The closed shell at a charge of +1 came out unstable beside a stable open one, from whose structure it may not have been started. So a lower form or spin of it may have been missed, and its energy and levels aren't settled. The hybrid started only from its structures, so a level beside a charge of +1 isn't settled here either.", "At each structure's end our DFT code searched for a lower electronic state, with the net spin free. The atoms were held in that search, so it can miss a state that is lower only once they have moved. For the states that count it found none more than 0.03 eV lower.", "With r²SCAN, VASP also relaxed the states that are stable or nearly so in a larger supercell, of 132 atoms whose images lie 12.8 Å apart, and corrected them likewise. That changed their energies by +0.10 eV at +5, +0.01 eV at +4, +0.02 eV at +3, −0.04 eV at +2, −0.03 eV at +1, −0.03 eV at 0, −0.03 eV at −1, −0.12 eV at −2, −0.06 eV at −3, −0.09 eV at −4 and −0.07 eV at −5. DD-RSH-CAM wasn't run in that cell, and its energies at those charges are given the same changes. Any other charge takes the change of the nearest one that was repeated, or of that one's earlier structure where the larger cell chose another.", "As the Fermi level rises through the gap, the defect's charge seems to go from +5 to +3, then 0, then −1, then −2, then −3, then −4, then −5. (+5/+3) lies 4.88 eV above the valence-band top and 3.64 eV below the conduction-band bottom. It takes more than one electron at once (negative U), and there the charge +4 lies 0.87 eV higher. (+3/0) isn't settled, and came out 5.79 eV above the valence-band top and 2.74 eV below the conduction-band bottom. It takes more than one electron at once (negative U), and there the charge +2 lies 0.57 eV higher and +1 lies 0.25 eV higher. (0/−1) lies 5.91 eV above the valence-band top and 2.61 eV below the conduction-band bottom. (−1/−2) lies 6.78 eV above the valence-band top and 1.74 eV below the conduction-band bottom. (−2/−3) lies 6.82 eV above the valence-band top and 1.71 eV below the conduction-band bottom. (−3/−4) lies 7.86 eV above the valence-band top and 0.66 eV below the conduction-band bottom. (−4/−5) lies 8.06 eV above the valence-band top and 0.47 eV below the conduction-band bottom.", "Counting from the valence-band top, the study from r²SCAN's energies, in HSE06's gap of 6.6 eV, has (+5/+3) at 3.30 eV; (+3/0) at 4.37 eV; (0/−1) at 4.89 eV; (−1/−2) at 5.21 eV; (−2/−3) at 5.54 eV; (−3/−4) at 6.58 eV. That puts (+5/+3) 3.34 eV, (+3/0) 2.27 eV, (0/−1) 1.74 eV, (−1/−2) 1.43 eV, (−2/−3) 1.10 eV and (−3/−4) 0.06 eV below HSE06's conduction-band bottom. Not all of that study's levels are settled.", "At a charge of −3, it has 4 Y at 2.49 to 2.91 Å and 1 O at 3.03 Å, where F had 4 Y at 2.43 Å, 3 F at 2.59 Å and 3 O at 2.72 Å (of which 2 O are now 3.19 to 3.45 Å away and 3 F are now 3.11 to 3.53 Å away), and lies 0.8 Å off the site, and one F atom has moved 2.2 Å away from the defect's site. At a charge of −4, with one unpaired electron and 43% of the atoms' spin on three Y, it has 4 Y at 2.53 to 2.99 Å and 1 O at 3.05 Å, where F had 4 Y at 2.43 Å, 3 F at 2.59 Å and 3 O at 2.72 Å (of which 2 O are now 3.33 to 3.49 Å away and 3 F are now 3.11 to 3.37 Å away), and lies 0.8 Å off the site, and one F atom has moved 2.1 Å away from the defect's site. At a charge of −2, with one unpaired electron and 51% of the atoms' spin on one Si, it has 4 Y at 2.49 to 3.01 Å, 1 O at 2.87 Å and 1 F at 2.99 Å, where F had 4 Y at 2.43 Å, 3 F at 2.59 Å and 3 O at 2.72 Å (of which 2 O are now 3.17 to 3.47 Å away and 2 F are now 3.07 to 3.54 Å away), and lies 0.8 Å off the site, and one F atom has moved 2.2 Å away from the defect's site. At a charge of −5, it has 4 Y at 2.53 to 2.96 Å and 1 O at 3.07 Å, where F had 4 Y at 2.43 Å, 3 F at 2.59 Å and 3 O at 2.72 Å (of which 2 O are now 3.35 to 3.45 Å away and 3 F are now 3.10 to 3.33 Å away), and lies 0.8 Å off the site, and one F atom has moved 2.0 Å away from the defect's site. At a charge of −1, it has 1 O at 1.81 Å, 1 Y at 2.58 Å and 1 F at 2.69 Å, where F had 4 Y at 2.43 Å, 3 F at 2.59 Å and 3 O at 2.72 Å (of which 3 Y are now 2.63 to 4.24 Å away, 2 O are now 3.85 to 3.89 Å away and 2 F are now 3.12 to 4.17 Å away), and lies 2.0 Å off the site, and one O atom has moved 1.0 Å off its site.", "At a charge of +1 it can rearrange, but the best such structure that was found misses being stable by 0.25 eV where it comes nearest: it has 3 O at 1.76 to 2.78 Å, where F had 4 Y at 2.43 Å, 3 F at 2.59 Å and 3 O at 2.72 Å (of which 4 Y are now 2.64 to 4.32 Å away and 3 F are now 3.59 to 3.84 Å away), and lies 1.9 Å off the site.", "The defect's own relaxation in DD-RSH-CAM gained 0.14 eV at +5, 0.11 eV at +4, 0.10 eV at +3, 0.07 eV at +2, 0.08 eV at +1, 0.06 eV at 0, 0.05 eV at −1, 0.04 eV at −2, 0.05 eV at −3, 0.04 eV at −4 and 0.07 eV at −5.", "The following capture's numbers are only for information, and aren't settled, since one of its two states isn't counted as stable. At a charge of 0 the defect can capture a hole from the valence-band top, which frees 5.54 eV. Of that relaxation, 0.48 eV is the correction for the cell's size, mostly for the ions' polarisation beyond it. The motion and its forces are only those within the cell. An atom moves by 1.5 Å or more, even to the nearest copy of the final structure. By the forces that set off that motion, the phonons' mean energy is 51 meV, and so the Huang–Rhys factor is 29. That makes the band 0.64 eV wide at half its height in the cold, and 0.74 eV at 300 K. The two states' parabolas cross 2.8 eV up, which is the classical barrier to capture without light. Any error in DD-RSH-CAM's gap passes into these energies. This capture is at the level (+1/0), 5.54 eV above the valence-band top and 2.99 eV below the conduction-band bottom. That isn't among the levels above, since the state at a charge of +1 misses being stable by 0.25 eV where it comes nearest. In that state, it has 3 O at 1.76 to 2.78 Å, where F had 4 Y at 2.43 Å, 3 F at 2.59 Å and 3 O at 2.72 Å (of which 4 Y are now 2.64 to 4.32 Å away and 3 F are now 3.59 to 3.84 Å away), and lies 1.9 Å off the site.", "At a charge of +5 the correction for the cell's size is 2.8 eV. It takes the charge as a point, and hasn't been tested here at so high a charge, so what rests on that state is less sure than usual. The search stops at a charge of −5, though the defect may have room for more electrons. So a level may be missing where the Fermi level is high.", "The charges −2 and −4 are stable by 0.10 eV at most, which is within this method's error, so they may not all be stable. In the study in r²SCAN, the last electron at a charge of −4 and −5 is bound hardly more deeply, if at all, than one that traps itself in the perfect crystal, which gains perhaps 0.66 eV with its self-interaction avoided. So it may belong or pass to the host, and those charges may not be stable. In our tests on oxides of Zn, Cd or main-group metals, DD-RSH-CAM's gap was usually wider than the measured one, in nine of them by 0.7 eV on average. So this gap may be too wide, and levels may lie nearer one edge or both than is given."]}, "run_times": ["HSE06 single point, with a search for lower states, in our DFT code, 2 runs (66 atoms): 180 to 251 s each on 8 vCPUs (AMD EPYC).", "HSE06 relaxation, with a search for lower states, in our DFT code, 13 runs (66 atoms): 174 to 1,311 s each on 8 vCPUs (AMD EPYC, Intel Xeon).", "HSE06 band edges of the host in our DFT code (6 atoms): 12 s on 16 vCPUs (AMD EPYC).", "HSE06 relaxation of the host's own cell in our DFT code (6 atoms): 43 s on 8 vCPUs (AMD EPYC).", "HSE06 band edges of the host in our DFT code (6 atoms): 22 s on 8 vCPUs (AMD EPYC).", "DD-RSH-CAM single point, with a search for lower states, in our DFT code, 2 runs (66 atoms): 276 to 415 s each on 8 vCPUs (AMD EPYC).", "DD-RSH-CAM relaxation, with a search for lower states, in our DFT code, 13 runs (66 atoms): 368 to 4,750 s each on 8 vCPUs (AMD EPYC, Intel Xeon).", "DD-RSH-CAM band edges of the host in our DFT code (6 atoms): 27 s on 16 vCPUs (AMD EPYC).", "DD-RSH-CAM relaxation of the host's own cell in our DFT code (6 atoms): 59 s on 8 vCPUs (AMD EPYC).", "DD-RSH-CAM band edges of the host in our DFT code (6 atoms): 104 s on 8 vCPUs (Intel Xeon).", "HSE06 single point of a reference in our DFT code, 2 runs (2 atoms): 5 to 11 s each on 8 vCPUs (AMD EPYC).", "r²SCAN single point, with a search for lower states, in our DFT code, 8 runs (66 atoms): 31 to 329 s each on 8 vCPUs (AMD EPYC, Intel Xeon).", "r²SCAN single point of a reference in our DFT code, 2 runs (2 atoms): 2 to 5 s each on 8 vCPUs (AMD EPYC).", "G₀W₀ of the host in our DFT code (6 atoms): 42 s on 16 vCPUs (AMD EPYC).", "G₀W₀ of a doped supercell in our DFT code, 4 runs (66 atoms): 43 to 280 s each on 16 vCPUs (AMD EPYC, Intel Xeon)."]}